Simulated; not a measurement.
{"formula": "NaGaTeS", "space_group": "I2_12_12_1", "property": "band gap", "method": {"name": "HSE06, without phonons or spin–orbit coupling, but for the values that name the coupling", "program": "dft", "known_error": "In our tests on 150 semiconductors to which it gave 1 to 4 eV, HSE06 missed the measured gap by 0.3 eV on average, and was up to about 1 eV too narrow in ionic ones."}, "notes": ["The change that spin–orbit coupling makes to the gap is from HSE06 made self-consistent with it.", "In our tests on 16 gaps under 4 eV, HSE06 with the coupling was 0.2 eV narrower than measured on average, and it can be 1 eV narrower in an ionic crystal."], "values": {"band_gap_eV": 3.01, "gap_type": "direct", "valence_top_at": "Γ", "conduction_bottom_at": "Γ", "least_direct_gap_eV": 3.01, "band_gap_with_spin_orbit_eV": 2.9, "least_direct_gap_with_spin_orbit_eV": 2.9}, "structure": {"cell": {"a": 6.459, "b": 6.862, "c": 9.633}, "sites": [["Na", "4c", 0, 0.25, 0.054], ["Ga", "4c", 0, 0.25, 0.6133], ["Te", "4a", 0.7234, 0, 0.25], ["S", "4b", 0.25, 0.9265, 0]], "relaxed_in": "r²SCAN+rVV10", "starting_structure": "a calculated one from the Open Quantum Materials Database"}, "ground_state": {"method": "r²SCAN+rVV10", "program": "dft", "energy_above_hull_meV_per_atom": 28, "band_gap_eV": 2.6, "band_gap_with_spin_orbit_eV": 2.52, "magnetic_order": "none"}, "run_times": {"this_property": ["HSE06 single point with band energies (8 atoms, 48 k-points, bands at 3 k-points): 26 s on 16 vCPUs (Intel Xeon).", "HSE06 single point (8 atoms, 16 k-points): 5 s on 16 vCPUs (Intel Xeon).", "HSE06+SOC single point (8 atoms, 16 k-points): 48 s on 16 vCPUs (Intel Xeon).", "Together these used 21 vCPU-minutes."]}}